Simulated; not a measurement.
{"material": "amorphous Fe₈₄B₁₆", "nominal_atomic_percent": {"B": 16.0, "Fe": 84.0}, "how_its_cells_were_made": "The learned potential PET-OMat-S 1.0 cooled 4 melts of about 100 atoms (starting temperature 2500 to 2800 K) at 68 to 76 K/ps, with its pressure corrected to DFT's, to 45% of their starting temperature, and then to 300 K in a few ps. VASP, in r²SCAN at one k-point, with collinear spin from a ferromagnetic start, then relaxed each glass's atoms and volume at 0 K. So fast a quench leaves more disorder than a real glass has, and the composition may really crystallise or unmix.", "cell": "Number 3 of 4. One cell's values scatter about the glass's.", "atoms_in_the_cell": {"B": 16, "Fe": 84}, "structure": {"method": "A learned potential's quench, relaxed in r²SCAN by VASP.", "cubic_cell_side_angstrom": 10.303, "positions_angstrom": {"B": [[2.2, 9.67, 10.0], [9.27, 7.03, 7.24], [3.69, 6.88, 9.0], [1.81, 3.08, 9.66], [1.63, 1.57, 4.84], [1.08, 5.52, 7.56], [4.72, 4.46, 2.1], [6.54, 6.63, 7.85], [1.34, 2.07, 8.13], [9.89, 4.2, 2.74], [0.02, 4.53, 4.41], [10.03, 8.26, 8.32], [8.67, 2.19, 8.68], [2.11, 7.55, 2.54], [5.25, 3.71, 5.15], [0.35, 0.47, 1.17]], "Fe": [[7.74, 1.59, 0.09], [0.27, 0.65, 3.38], [9.82, 6.72, 4.42], [4.07, 4.92, 6.08], [2.57, 3.67, 7.53], [7.52, 7.17, 5.92], [8.87, 1.03, 5.44], [2.0, 1.73, 1.17], [3.11, 6.91, 4.66], [3.99, 3.21, 9.6], [3.75, 6.33, 2.4], [0.1, 1.7, 9.85], [8.02, 5.05, 4.15], [7.77, 1.17, 3.29], [6.03, 1.36, 1.56], [6.61, 2.17, 5.4], [10.15, 7.9, 2.33], [8.06, 7.75, 8.76], [3.51, 2.48, 5.09], [5.56, 7.58, 9.44], [1.1, 9.89, 8.16], [1.72, 5.02, 5.47], [0.19, 8.82, 0.01], [6.02, 3.35, 3.36], [6.41, 9.03, 7.61], [2.92, 8.91, 6.17], [9.08, 9.17, 4.19], [6.55, 9.64, 10.26], [3.77, 8.81, 3.02], [5.56, 5.89, 4.29], [4.91, 2.71, 7.19], [2.24, 5.24, 9.35], [1.44, 3.06, 3.36], [7.92, 3.66, 1.93], [9.95, 6.17, 9.36], [5.41, 8.32, 4.63], [4.45, 5.69, 0.31], [6.49, 5.64, 2.05], [3.54, 4.43, 3.8], [1.72, 7.69, 8.82], [2.76, 0.51, 3.62], [1.35, 8.55, 4.18], [5.5, 7.77, 1.59], [6.98, 9.9, 5.26], [4.95, 7.25, 6.71], [7.27, 1.0, 7.52], [8.67, 3.89, 9.98], [8.96, 9.17, 6.7], [5.16, 0.73, 3.9], [5.37, 1.09, 9.12], [4.84, 0.24, 6.44], [6.56, 4.84, 6.34], [9.7, 2.2, 1.8], [5.89, 3.59, 0.61], [7.06, 5.73, 10.06], [2.83, 6.43, 7.21], [9.1, 5.85, 1.7], [3.2, 7.94, 0.49], [6.57, 9.54, 2.61], [2.53, 1.1, 6.73], [0.73, 10.21, 5.68], [0.14, 3.79, 8.38], [0.62, 2.87, 5.92], [8.15, 5.37, 7.99], [4.98, 5.19, 8.34], [8.8, 10.06, 9.04], [8.41, 3.15, 6.77], [9.68, 5.2, 6.31], [3.85, 9.19, 8.59], [3.97, 2.36, 2.36], [0.48, 4.12, 0.77], [2.77, 4.2, 1.3], [1.31, 6.54, 0.87], [1.31, 5.62, 3.06], [4.03, 0.03, 1.0], [6.74, 3.26, 8.66], [1.72, 9.48, 1.8], [8.81, 10.04, 1.52], [2.89, 1.18, 9.14], [9.92, 1.27, 7.42], [0.8, 7.61, 6.47], [7.57, 7.41, 3.31], [9.1, 2.92, 4.18], [7.96, 7.83, 0.84]]}}, "density": {"method": "The volume that VASP's r²SCAN gave after the learned potential's quench.", "known_error": "Against 31 measured amorphous metals it was 3% high on average, and its root-mean-square error in a change was 9%.", "g_per_cm3": 7.38}}